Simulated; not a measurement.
{"formula": "CeMn2Al10", "space_group": "Cmcm", "property": "relaxed structure and formation energy", "method": {"name": "r²SCAN", "program": "dft", "known_error": "On magnetic metals in our tests, it missed measured formation enthalpies by 0.08 eV per atom and volumes by 2% on average. Its competing phases and elements may have used any of our builds. Put on one zero, their energies agreed within 0.13 meV per atom in nine of ten, but about one magnetic run in fifty ended in another state."}, "notes": ["A learned potential took the relaxation's first steps, and DFT finished it. No distortion of lower symmetry was looked for, except any that an order of spins or orbitals brings, so the crystal may be unstable against one.", "The hull is built from a list of measured and predicted phases of these elements, in the same method. Most of those were relaxed by a learned potential and then loosely by DFT, which in a few left the potential's cell as it was.", "In our tests the cohesive energies of 22 transition metals missed by 0.4 eV per atom on average, and a compound carries its elements' errors in proportion.", "The states at the Fermi level are averaged over about 0.1 eV.", "A label such as Al1 counts that element's sites, in the structure's order.", "The formation energy is relative to fcc Ce, antiferromagnetic δ-Mn (lower in r²SCAN than its usual form) and fcc Al.", "Our list of phases has no other structure of this formula, so none was compared.", "r²SCAN leaves the 4f electron of trivalent Ce at the Fermi level, which can make an insulator a metal. A partly filled 4f shell has several states in r²SCAN, and a calculation can end in one that is up to 0.1 eV per atom above the lowest.", "r²SCAN can give a metal moments that are too large, or that the real one lacks, and can choose the wrong order.", "The moment on Ce is the spin alone, without the orbital moment, which opposes the spin and is usually larger."], "values": {"formation_energy_eV_per_atom": -0.297, "energy_above_hull_meV_per_atom": 0, "cohesive_energy_eV_per_atom": 3.86, "band_gap_eV": 0.0, "states_at_fermi_level_per_eV_per_atom": 0.52, "unenhanced_sommerfeld_coefficient_mJ_per_K2_per_mol_of_atoms": 1.22, "density_g_per_cm3": 4.08, "volume_Å3_per_atom": 16.29, "magnetic_order": "antiferromagnetic", "kind_of_order_is_decided_in_this_method": true, "net_moment_μB_per_formula_unit": 0.0, "dimensions_of_bonding": 3, "is_polar": false, "nearest_neighbours_Å": {"Mn–Al": 2.57, "Al–Al": 2.61, "Ce–Al": 3.15}, "neighbours": {"Ce": "16 Al at 3.15 to 3.58 Å and 4 Mn at 3.47 Å", "Mn": "10 Al at 2.57 to 2.76 Å and 2 Ce at 3.47 Å [icosahedron]", "Al1": "2 Mn at 2.58 Å, 8 Al at 2.70 to 2.85 Å and 2 Ce at 3.32 Å [distorted icosahedron]", "Al2 and Al5": "2 Mn at 2.57 to 2.60 Å, 8 Al at 2.61 to 2.91 Å and 2 Ce at 3.21 to 3.58 Å [distorted icosahedron]", "Al3": "8 Al at 2.61 to 3.05 Å, 2 Mn at 2.65 Å and 1 Ce at 3.21 Å", "Al4": "9 Al at 2.65 to 3.05 Å, 2 Mn at 2.76 Å and 1 Ce at 3.15 Å"}, "lowest_mixture_of_other_formulas": [{"formula": "Mn3Al10", "space_group": "P6_3/mmc", "share_of_atoms": 0.667, "formation_energy_eV_per_atom": -0.214, "structure_is_from": "the Materials Project"}, {"formula": "Ce3Al11", "space_group": "Immm", "share_of_atoms": 0.179, "formation_energy_eV_per_atom": -0.395, "structure_is_from": "the Materials Project"}, {"formula": "CeAl3", "space_group": "P6_3/mmc", "share_of_atoms": 0.154, "formation_energy_eV_per_atom": -0.45, "structure_is_from": "the Materials Project"}], "energy_above_that_mixture_meV_per_atom": -14}, "structure": {"cell": {"a": 9.024, "b": 10.285, "c": 9.126}, "sites": [["Ce", "4c", 0, 0.121, 0.25], ["Mn", "8d", 0.25, 0.25, 0], ["Al", "8e", 0.2289, 0, 0], ["Al", "8f", 0, 0.161, 0.599], ["Al", "8f", 0, 0.3777, 0.0494], ["Al", "8g", 0.1506, 0.6272, 0.25], ["Al", "8g", 0.2328, 0.3636, 0.25]], "relaxed_in": "r²SCAN", "before_relaxation": {"source": "a guess, made by putting other elements into another crystal's structure, and relaxing or resizing it with learned potentials", "space_group": "Cmcm", "cell": {"a": 8.965, "b": 10.267, "c": 9.047}, "sites": [["Ce", "4c", 0, 0.1264, 0.25], ["Mn", "8d", 0.25, 0.25, 0], ["Al", "8e", 0.2303, 0, 0], ["Al", "8f", 0, 0.1585, 0.6001], ["Al", "8f", 0, 0.3749, 0.0451], ["Al", "8g", 0.15, 0.6305, 0.25], ["Al", "8g", 0.2285, 0.364, 0.25]]}}, "notes_on_the_results": {"notes": ["The relaxed crystal is itself among the listed phases, one built by analogy with a form of CeFe₂Al₁₀."]}, "run_times": {"relaxation_and_ground_state": ["The learned potential PET-OMat, first guess at the structure, which DFT may not use (26 atoms): 11 s on 4 vCPUs (AMD EPYC).", "r²SCAN single point (26 atoms, 32 k-points, spin-polarised): 2.6 min on 4 vCPUs (Intel Xeon).", "r²SCAN single point, 7 runs (spin-polarised): from 66 s (26 atoms, 72 k-points, light settings) to 12 min (52 atoms, 48 k-points, light settings) on 16 vCPUs (Intel Xeon), summing to 21 min.", "r²SCAN relaxation, 2 runs (spin-polarised): 46 s (26 atoms, 108 k-points, 5 steps) and 60 s (52 atoms, 54 k-points, 6 steps) on 16 vCPUs (Intel Xeon).", "r²SCAN single point, 19 runs: from 7 s (26 atoms, 96 k-points, light settings) to 1.9 min (52 atoms, 120 k-points, spin-polarised) on 16 vCPUs (Intel Xeon), summing to 11 min.", "r²SCAN relaxation, with its SCF unconverged (26 atoms, 96 k-points, spin-polarised): 4.3 min on 16 vCPUs (Intel Xeon).", "r²SCAN relaxation (26 atoms, 96 k-points, spin-polarised, 6 steps): 19 min on 32 vCPUs (Intel Xeon).", "r²SCAN single point with band energies (52 atoms, 120 k-points, bands at 84 k-points, spin-polarised): 3.6 min on 16 vCPUs (Intel Xeon).", "Together these used 22 vCPU-hours."]}}